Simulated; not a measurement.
{"formula": "KScS2", "space_group": "R-3m", "property": "infrared spectrum", "method": {"name": "r²SCAN, from the harmonic vibrations at Γ and the Born charges", "program": "dft", "known_error": "In our tests of r²SCAN on 200 measured infrared and Raman lines of 41 crystals, half of the frequencies were within 1.6% and nine in ten within 7%, soft ones worst, but no intensity was compared with a measurement."}, "notes": ["By symmetry, the optical modes are A1g + Eg, seen in Raman spectra alone; and 2A2u + 2Eu, seen in infrared spectra alone.", "Only a few kinds of bond are examined in naming a mode's motion, so it may also stretch others.", "The lines are at their harmonic, transverse frequencies. Stability away from Γ wasn't calculated. Intensities are areas, averaged over directions and for a mole of the formula as it's written. A relative one has the largest as 100, and is null where symmetry forbids the line. Brackets give the direction of the field that is absorbed. Only the main shares of the kinetic energy are given.", "The remaining notes are on the crystal's structure and ground state.", "The gap in r²SCAN is typically 20 to 30% too narrow, by our tests."], "structure": {"cell": {"a": 3.827, "c": 21.758}, "sites": [["K", "3a", 0, 0, 0], ["Sc", "3b", 0, 0, 0.5], ["S", "6c", 0, 0, 0.231]], "relaxed_in": "r²SCAN", "starting_structure": "a measured one from the Crystallography Open Database"}, "values": {"infrared_active_lines": 4, "strongest_line_cm-1": 216, "its_intensity_km_per_mol": 1743, "total_intensity_km_per_mol": 2054, "highest_polar_longitudinal_frequency_cm-1": 375, "lines": [{"frequency_cm-1": 119, "symmetry": "Eu (⊥ c)", "relative_intensity": 0, "raman_active": false, "kinetic_energy": "K 71%, Sc 22%"}, {"frequency_cm-1": 182, "symmetry": "A2u (∥ c)", "relative_intensity": 8, "raman_active": false, "kinetic_energy": "K 73%, S 22%"}, {"frequency_cm-1": 215, "symmetry": "Eg", "relative_intensity": null, "raman_active": true, "kinetic_energy": "S 100%"}, {"frequency_cm-1": 216, "symmetry": "Eu (⊥ c)", "relative_intensity": 100, "raman_active": false, "kinetic_energy": "S 50%, Sc 48%", "motion": "stretches Sc–S"}, {"frequency_cm-1": 296, "symmetry": "A1g", "relative_intensity": null, "raman_active": true, "kinetic_energy": "S 100%"}, {"frequency_cm-1": 336, "symmetry": "A2u (∥ c)", "relative_intensity": 10, "raman_active": false, "kinetic_energy": "Sc 64%, S 35%", "motion": "stretches Sc–S"}]}, "ground_state": {"method": "r²SCAN", "program": "dft", "energy_above_hull_meV_per_atom": 0, "magnetic_order": "none"}, "notes_on_the_results": {"notes": ["The Born charges, as means over directions and each element's atoms, are 1.26 for K, 3.44 for Sc and −2.35 for S. A line's dipole needn't follow from the mean Born charges, since their principal values run from 0.99 to 1.80 for K, from 1.60 to 4.36 for Sc and from −2.67 to −1.70 for S."]}, "run_times": {"this_property": ["r²SCAN DFPT Γ-point phonons, permittivity and Born charges with their ground state (4 atoms, 196 k-points, further k-points of its own for the field's response): 17 s on 4 vCPUs (AMD EPYC)."]}}